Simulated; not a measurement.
{"formula": "Ti6Co2Rh", "space_group": "Immm", "property": "a calculation that gave no result", "of": {"calculation": "magnetocrystalline anisotropy", "settings": {"functional": "r2SCAN", "self-consistent": false}}, "method": {"name": "magnetocrystalline anisotropy, for the crystal as relaxed in r²SCAN", "program": "dft"}, "notes": ["The remaining notes are on the crystal's structure and ground state.", "r²SCAN puts the magnetic metals Cr, Fe and Co too low in energy beside many of their compounds, so one that has been made can seem unstable, most of all where that element is among its competing phases."], "caution": "The crystal's structure or ground state is in some doubt; see the notes after the results.", "structure": {"cell": {"a": 8.063, "b": 8.152, "c": 8.261}, "sites": [["Ti", "8l", 0, 0.1753, 0.2158], ["Ti", "8m", 0.318, 0, 0.287], ["Ti", "8n", 0.2992, 0.2405, 0], ["Co", "4e", 0.1479, 0, 0], ["Co", "4g", 0, 0.3538, 0], ["Rh", "2b", 0, 0.5, 0.5], ["Rh", "2c", 0.5, 0.5, 0]], "relaxed_in": "r²SCAN", "starting_structure": "a calculated one from the Alexandria database"}, "ground_state": {"method": "r²SCAN", "program": "dft", "energy_above_hull_meV_per_atom": 94, "magnetic_order": "ferromagnetic", "kind_of_order_is_decided_in_this_method": false}, "notes_on_the_results": {"notes": ["The anisotropy is not settled, since the spins' response to spin–orbit coupling could not be solved.", "The remaining notes are on the crystal's structure and ground state.", "The magnetic order is undecided, since the lowest states are too close to rank with confidence. DFT often gives a metal weak moments that the real one lacks, so this one's may not be real."]}, "run_times": {"this_calculation": ["r²SCAN single point with force-theorem magnetic anisotropy, stopped by an error (18 atoms, 192 k-points, spin-polarised): 4.0 min on 16 vCPUs (Intel Xeon)."]}}